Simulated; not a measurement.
{"formula": "Mg3Ni2Ir3B", "space_group": "P-62m", "property": "magnetic moments under pressure", "method": {"name": "r²SCAN, from cells of slightly less and more volume with the shape and atoms relaxed, at 0 K", "program": "dft", "known_error": "In our tests of r²SCAN on three strongly magnetic metals, the net moment's fall with pressure was within 12% of the measured one in two of them, but three times too small in YFe₂, and in 29 crystals whose d ln m/d ln V was 1 or more, another meta-GGA found no magnetic order in half, and typically differed by a factor of two in the rest."}, "notes": ["The values leave out spin–orbit coupling.", "The remaining notes are on the crystal's structure and ground state.", "r²SCAN can give a metal moments that are too large, or that the real one lacks, and can choose the wrong order."], "caution": "The crystal's structure or ground state is in some doubt; see the notes after the results.", "structure": {"cell": {"a": 6.761, "c": 2.958}, "sites": [["Mg", "3f", 0.3927, 0, 0], ["Ni", "2d", "1/3", "2/3", 0.5], ["Ir", "3g", 0.7543, 0, 0.5], ["B", "1a", 0, 0, 0]], "relaxed_in": "r²SCAN", "starting_structure": "a calculated one from the Alexandria database"}, "values": {"log_moment_slope_with_log_volume": 2.14, "hydrostatic_bulk_modulus_GPa": 176}, "ground_state": {"method": "r²SCAN", "program": "dft", "energy_above_hull_meV_per_atom": 110, "magnetic_order": "ferromagnetic", "kind_of_order_is_decided_in_this_method": false}, "notes_on_the_results": {"notes": ["With 2% less and more volume (steps of 0.02 in ln V), and the shape and atoms relaxed, in the same magnetic order, the pressure changes by +3.69 and −3.36 GPa, which is a bulk modulus of 176 GPa. Each 1% of volume changes a by 0.31% and c by 0.39%.", "The integral of the spin density's size, which is 0.18 μB per atom, changes by −4.40% when squeezed and by +4.15% when stretched, so d ln m/d ln V is 2.14. The net moment changes by −0.057 and +0.054 μB per formula unit.", "The remaining notes are on the crystal's structure and ground state.", "The magnetic order is undecided, since the lowest states are too close to rank with confidence."]}, "run_times": {"this_property": ["r²SCAN relaxation in a fixed cell, 5 runs (9 atoms, 1,088 k-points, spin-polarised): from 10 s (1 step) to 40 s (4 steps) on 16 vCPUs, summing to 1.9 min."]}}